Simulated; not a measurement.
{"formula": "NbN", "space_group": "I4_1md", "property": "electronic permittivity and Born charges", "method": {"name": "HSE06 perturbation theory, with the ions held, on the structure from r²SCAN", "program": "dft", "known_error": "In our tests of HSE06 on 19 crystals without moments, the electronic permittivity was typically 2% from the measured one, and at worst 35% too low."}, "notes": ["The indices and the reflectance, at normal incidence, hold well below the gap and above the vibrations, and the polarisability is by Clausius and Mossotti's relation. A single permittivity is a mean over directions, and the single index and the reflectance follow from the mean electronic permittivity. The principal indices are listed lowest first, and the birefringence is their spread.", "Tensors have x along a and y in the plane of a and b, and a Born tensor is that of the atom at its site's listed position, with a row for each direction of the field.", "The structure's stability wasn't tested in HSE06."], "caution": "Some of these results are doubtful; see the notes after them.", "values": {"electronic_permittivity": 20.3, "refractive_index": 4.51, "principal_refractive_indices": [4.424, 4.553, 4.553], "birefringence": 0.128, "reflectance_below_the_gap": 0.406, "electronic_polarisability_Å3_per_formula_unit": 4.49, "electronic_permittivity_tensor": [[20.7, 0, 0], [0, 20.7, 0], [0, 0, 19.6]], "born_charges_e": [{"site": "Nb", "mean": 1.88, "tensor": [[1.83, 0, 0], [0, 2.7, 0], [0, 0, 1.1]]}, {"site": "N", "mean": -1.88, "tensor": [[-1.63, 0, 0], [0, -2.9, 0], [0, 0, -1.1]]}]}, "structure": {"cell": {"a": 2.904, "c": 10.308}, "sites": [["Nb", "4a", 0, 0, 0], ["N", "4a", 0, 0, 0.4184]], "relaxed_in": "r²SCAN", "starting_structure": "a calculated one from the Alexandria database"}, "ground_state": {"method": "r²SCAN", "program": "dft", "energy_above_hull_meV_per_atom": 40, "magnetic_order": "none"}, "notes_on_the_results": {"notes": ["Where the gap without exact exchange is narrow or closed, as it is here, HSE06's electronic permittivity can be far off.", "The remaining notes are on the crystal's structure and ground state.", "The crystal lies 40 meV per atom above another structure of this formula, one built by analogy with a form of TaN, in space group P-62m.", "Another structure of this formula, one from the Materials Project in space group P-6m2, lies 34 meV per atom below the crystal.", "At its size, the gap in r²SCAN is typically 20 to 40% too narrow, by our tests, and can be under half the real one."]}, "run_times": {"this_property": ["HSE06 single point (4 atoms, 243 k-points): 7 s on 16 vCPUs (Intel Xeon).", "HSE06 DFPT permittivity and Born charges with their ground state (4 atoms, 243 k-points, 2,048-point k-mesh for the field's response in a reduced basis, 4×4×4 k-mesh for the exact exchange in that response): 8.0 min on 16 vCPUs (Intel Xeon).", "Together these used 2.2 vCPU-hours."]}}